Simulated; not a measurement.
{"formula": "BaAgRu2O8", "space_group": "C2/m", "property": "electric field gradients and quadrupole couplings", "method": {"name": "r²SCAN", "program": "dft", "known_error": "In our tests on 74 crystals, none a known magnet or with a U, 83 quadrupole couplings lay typically 10% from the measured ones, but small ones can be far off, and in four salts with nearly degenerate d orbitals Fe's Mössbauer splittings were mostly 1.6 to 3 times too large."}, "notes": ["The gradients are for atoms at rest. Vzz is the tensor's principal value of largest size. A coupling is the size of eQVzz/h, for the isotope's tabulated quadrupole moment Q (Stone, IAEA, INDC(NDS)-0833, 2021). A site's number counts its element's sites in the structure's order.", "The gradients are those of the magnetic state, whose order, uneven filling of the orbitals or slight distortion can give a site a gradient or an asymmetry that the structure's symmetry forbids. Where it makes a site's atoms differ, the largest is given. An NQR line leaves out the hyperfine field of that order, which would split it.", "The remaining notes are on the crystal's structure and ground state.", "Without a U, r²SCAN can turn an insulating oxide or halide with moments into a metal.", "r²SCAN can give a metal moments that are too large, or that the real one lacks, and can choose the wrong order."], "caution": "Some of these results are doubtful; see the notes after them.", "structure": {"cell": {"a": 8.327, "b": 6.044, "c": 8.076, "beta": 95.94}, "sites": [["Ag", "2a", 0, 0, 0], ["Ba", "2c", 0, 0, 0.5], ["Ru", "4i", 0.3987, 0, 0.2266], ["O", "4i", 0.2656, 0, 0.0459], ["O", "4i", 0.3106, 0, 0.4162], ["O", "8j", -0.0123, 0.2545, 0.7739]], "relaxed_in": "r²SCAN", "starting_structure": "a calculated one from the Alexandria database"}, "values": {"sites": {"Ag": {"Vzz_1e21_V_per_m2": -3.42, "asymmetry": 0.33}, "Ba": {"Vzz_1e21_V_per_m2": -18.8, "asymmetry": 0.12, "isotope": "137Ba", "quadrupole_coupling_size_MHz": 107, "highest_NQR_line_MHz": 53.7}, "Ru": {"Vzz_1e21_V_per_m2": 1.45, "asymmetry": 0.98, "isotope": "101Ru", "quadrupole_coupling_size_MHz": 16.2, "highest_NQR_line_MHz": 4.3}, "O1": {"Vzz_1e21_V_per_m2": 8.51, "asymmetry": 0.29, "Vzz_axis": "towards a neighbouring Ru", "isotope": "17O", "quadrupole_coupling_size_MHz": 5.27, "highest_NQR_line_MHz": 1.56}, "O2": {"Vzz_1e21_V_per_m2": 8.48, "asymmetry": 0.42, "Vzz_axis": "towards a neighbouring Ru", "isotope": "17O", "quadrupole_coupling_size_MHz": 5.25, "highest_NQR_line_MHz": 1.52}, "O3": {"Vzz_1e21_V_per_m2": 8.47, "asymmetry": 0.36, "Vzz_axis": "towards a neighbouring Ru", "isotope": "17O", "quadrupole_coupling_size_MHz": 5.24, "highest_NQR_line_MHz": 1.54}}}, "ground_state": {"method": "r²SCAN", "program": "dft", "energy_above_hull_meV_per_atom": 92, "magnetic_order": "ferromagnetic", "kind_of_order_is_decided_in_this_method": false}, "notes_on_the_results": {"notes": ["By Löwdin's projections, O1's p orbital along the axis of Vzz holds 1.42 electrons, and the two across it 1.66 each on average; O2's p orbital along the axis of Vzz holds 1.43 electrons, and the two across it 1.67 each on average; O3's p orbital along the axis of Vzz holds 1.43 electrons, and the two across it 1.68 each on average. These counts move charge from anions to cations, so they compare only between sites with like neighbours, and to about 0.03 electron. In our tests such counts followed large changes of a gradient, but not always those of about 10%.", "At Ag, Ba and Ru, a coarser mesh of k-points may change the gradient by up to a quarter, or by 0.04 × 10²¹ V/m² where it is small.", "Where the asymmetry is near 1, Vzz's sign and axis say little.", "The remaining notes are on the crystal's structure and ground state.", "The magnetic order is undecided, since the lowest states are too close to rank with confidence.", "The ground state leaves out spin–orbit coupling, which is strong on Ru, and can change or remove the moments, and with them the order and any gap."]}, "run_times": {"this_property": ["r²SCAN single point with electric field gradients, 2 runs (12 atoms, spin-polarised): 38 s (432 k-points) and 93 s (968 k-points) on 16 vCPUs (AMD EPYC).", "r²SCAN single point (12 atoms, 512 k-points, spin-polarised): 54 s on 16 vCPUs (AMD EPYC).", "Together these used 49 vCPU-minutes."]}}